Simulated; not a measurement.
{"formula": "Mg3IrO6", "space_group": "R-3", "property": "relaxed structure and formation energy", "method": {"name": "r²SCAN", "program": "dft", "known_error": "On oxides and halides in our tests, it missed measured formation enthalpies by 0.07 eV per atom and volumes by 1% on average. Its competing phases and elements may have used any of our builds. Put on one zero, their energies agreed within 0.13 meV per atom in nine of ten, but about one magnetic run in fifty ended in another state."}, "notes": ["A learned potential took the relaxation's first steps, and DFT finished it. No distortion of lower symmetry was looked for, except any that an order of spins or orbitals brings, so the crystal may be unstable against one.", "The values with spin–orbit coupling rest on a further run, with no atom moved and the spins started along c. All the others leave it out.", "The hull is built from a list of measured and predicted phases of these elements, in the same method. Most of those were relaxed by a learned potential and then loosely by DFT, which in a few left the potential's cell as it was.", "In our tests the cohesive energies of 22 transition metals missed by 0.4 eV per atom on average, and a compound carries its elements' errors in proportion.", "A label such as Ir1 counts that element's sites, in the structure's order.", "The formation energy is relative to hcp Mg, fcc Ir and O₂ molecules.", "Our list of phases has no other structure of this formula, so none was compared.", "With spin–orbit coupling a gap in r²SCAN is usually too narrow, so it needn't be nearer the real one than the gap without.", "The magnetic orders were compared without spin–orbit coupling, which is strong on Ir, and can change which is lowest.", "r²SCAN can choose the wrong magnetic order, or give one to a crystal that really has none."], "caution": "Some of these results are doubtful; see the notes after them.", "structure": {"cell": {"a": 8.581, "c": 10.18}, "sites": [["Mg", "18f", 0.0423, 0.2676, 0.2072], ["Ir", "3a", 0, 0, 0], ["Ir", "3b", 0, 0, 0.5], ["O", "18f", 0.0239, 0.1867, 0.8837], ["O", "18f", 0.024, 0.2005, 0.3991]], "relaxed_in": "r²SCAN", "before_relaxation": {"source": "a calculated one from the Alexandria database", "space_group": "R-3", "cell": {"a": 8.686, "c": 10.313}, "sites": [["Mg", "18f", 0.0423, 0.2675, 0.2074], ["Ir", "3a", 0, 0, 0], ["Ir", "3b", 0, 0, 0.5], ["O", "18f", 0.0241, 0.1869, 0.883], ["O", "18f", 0.0245, 0.2018, 0.3995]]}}, "values": {"formation_energy_eV_per_atom": -2.068, "energy_above_hull_meV_per_atom": 27, "cohesive_energy_eV_per_atom": 5.0, "band_gap_eV": 0.79, "gap_is_direct": true, "least_direct_gap_eV": 0.79, "density_g_per_cm3": 5.54, "volume_Å3_per_atom": 10.82, "magnetic_order": "ferrimagnetic", "kind_of_order_is_decided_in_this_method": true, "net_moment_μB_per_formula_unit": 0.0, "formation_energy_with_spin_orbit_eV_per_atom": -2.076, "band_gap_with_spin_orbit_eV": 0.45, "dimensions_of_bonding": 3, "is_polar": false, "nearest_neighbours_Å": {"Ir–O": 1.92, "Mg–O": 2.02}, "neighbours": {"Mg": "6 O at 2.02 to 2.20 Å", "Ir1": "6 O at 1.92 Å [IrO₆ octahedron, angles 86 to 94°]", "Ir2": "6 O at 1.92 Å [IrO₆ octahedron, angles 86 to 94°]", "O1": "1 Ir at 1.92 Å and 3 Mg (1 at 2.03, 1 at 2.08 and 1 at 2.16 Å)", "O2": "1 Ir at 1.92 Å and 3 Mg (1 at 2.02, 1 at 2.15 and 1 at 2.20 Å)"}, "shortest_distances_of_other_pairs_Å": {"Mg–Ir": 3.0, "Mg–Mg": 3.16}, "lowest_mixture_of_other_formulas": [{"formula": "MgO", "space_group": "Fm-3m", "share_of_atoms": 0.5, "formation_energy_eV_per_atom": -2.973, "structure_is_from": "the Materials Project"}, {"formula": "MgIr2O6", "space_group": "P4_2/mnm", "share_of_atoms": 0.45, "formation_energy_eV_per_atom": -1.348, "structure_is_by_analogy": true}, {"formula": "O2", "space_group": "C2/m", "share_of_atoms": 0.05, "formation_energy_eV_per_atom": -0.028, "structure_is_from": "the Materials Project"}], "energy_above_that_mixture_meV_per_atom": 27}, "notes_on_the_results": {"notes": ["Through its 6 O, Mg shares edges with 4 Mg and 2 Ir, and corners with 4 Mg (Mg–O–Mg 121 to 122°) and 2 Ir. Through its 6 O, each Ir shares edges with 6 Mg, and corners with 6 Mg.", "The relaxed crystal is itself among the listed phases, one from Alexandria.", "Its opposed Ir moments are equal, as in an antiferromagnet, and it counts as ferrimagnetic only because no symmetry relates their sites.", "The band gap is direct, at the zone-boundary point k = (0.5, 0, 0.5). Both edges of the gap belong to the spin of the negative moments. The valence bands are as high at the zone-boundary point k = (0, 1, 0.5), to within 0.01 eV. Here k is in the reciprocal axes of the conventional cell.", "Without a U, the gap in r²SCAN of a compound with moments on an open d shell can be several times too narrow."]}, "run_times": {"relaxation_and_ground_state": ["The learned potential PET-MAD, first guess at the structure, which DFT may not use (20 atoms): 12 s on 4 vCPUs (AMD EPYC).", "r²SCAN single point, 2 runs (20 atoms): 5 s (108 k-points, light settings) and 7 s (54 k-points, spin-polarised) on 4 vCPUs (AMD EPYC).", "r²SCAN single point, 14 runs (spin-polarised): from 6 s (20 atoms, 108 k-points, light settings) to 56 s (80 atoms, 32 k-points, light settings) on 16 vCPUs (AMD EPYC), summing to 3.9 min.", "r²SCAN relaxation, 2 runs (20 atoms, 108 k-points, spin-polarised): 11 s (5 steps) and 12 s (4 steps) on 16 vCPUs (AMD EPYC).", "r²SCAN single point with band energies, 4 runs (20 atoms, spin-polarised): from 9 s (54 k-points, bands at 11 k-points) to 24 s (196 k-points, bands at 114 k-points) on 16 vCPUs (AMD EPYC), summing to 55 s.", "r²SCAN+SOC single point with band energies, 2 runs (20 atoms, 54 k-points): 35 s (bands at 11 k-points) and 3.1 min (with a search for the band edges over many further k-points) on 16 vCPUs (AMD EPYC).", "Together these used 2.4 vCPU-hours."]}}